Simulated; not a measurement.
{"formula": "CaCuGe", "space_group": "Pnma", "property": "relaxed structure and formation energy", "method": {"name": "r²SCAN", "program": "dft", "known_error": "On alloys and other crystals with few anions or none in our tests, it missed measured formation enthalpies by 0.05 eV per atom and volumes by 1.5% on average. Its competing phases and elements may have used any of our builds. Put on one zero, their energies agreed within 0.13 meV per atom in nine of ten, but about one magnetic run in fifty ended in another state."}, "notes": ["The hull is built from a list of measured and predicted phases of these elements, in the same method. Most of those were relaxed by a learned potential and then loosely by DFT, which in a few left the potential's cell as it was.", "In our tests the cohesive energies of 22 transition metals missed by 0.4 eV per atom on average, and a compound carries its elements' errors in proportion.", "The states at the Fermi level are averaged over about 0.1 eV.", "A label such as Ca1 counts that element's sites, in the structure's order.", "The formation energy is relative to fcc Ca, fcc Cu and diamond Ge."], "structure": {"cell": {"a": 21.262, "b": 4.333, "c": 7.425}, "sites": [["Ca", "4c", 0.0017, 0.25, 0.2146], ["Ca", "4c", 0.1662, 0.25, 0.2933], ["Ca", "4c", 0.3331, 0.25, 0.2066], ["Cu", "4c", 0.0973, 0.25, 0.9154], ["Cu", "4c", 0.2354, 0.25, 0.9135], ["Cu", "4c", 0.4368, 0.25, 0.9199], ["Ge", "4c", 0.0689, 0.25, 0.5919], ["Ge", "4c", 0.2698, 0.25, 0.5826], ["Ge", "4c", 0.3981, 0.25, 0.5852]], "relaxed_in": "r²SCAN", "before_relaxation": {"source": "a measured one from the Crystallography Open Database", "space_group": "Pna2_1", "cell": {"a": 21.36, "b": 7.54, "c": 4.35}, "sites": [["Ca", "4a", 0.0015, 0.215, 0], ["Ca", "4a", 0.1663, 0.2935, 0.996], ["Ca", "4a", 0.1672, 0.7051, 0.493], ["Cu", "4a", 0.0629, 0.421, 0.483], ["Cu", "4a", 0.0967, 0.9157, 0.977], ["Cu", "4a", 0.2356, 0.9121, 0.985], ["Ge", "4a", 0.0703, 0.592, 0.982], ["Ge", "4a", 0.1018, 0.0852, 0.484], ["Ge", "4a", 0.2297, 0.081, 0.48]]}}, "values": {"formation_energy_eV_per_atom": -0.516, "energy_above_hull_meV_per_atom": 0, "cohesive_energy_eV_per_atom": 3.8, "band_gap_eV": 0.0, "states_at_fermi_level_per_eV_per_atom": 0.28, "unenhanced_sommerfeld_coefficient_mJ_per_K2_per_mol_of_atoms": 0.67, "density_g_per_cm3": 5.13, "volume_Å3_per_atom": 19.0, "magnetic_order": "none", "dimensions_of_bonding": 3, "is_polar": false, "nearest_neighbours_Å": {"Cu–Ge": 2.48, "Ca–Cu": 2.95, "Ca–Ge": 2.99}, "neighbours": {"Ca1 and Ca3": "6 Cu at 2.95 to 3.17 Å, 6 Ge at 3.00 to 3.21 Å and 2 Ca at 3.55 to 3.63 Å", "Ca2": "6 Ge at 2.99 to 3.08 Å, 6 Cu at 3.14 to 3.22 Å and 2 Ca at 3.55 and 3.61 Å", "Cu1": "3 Ge (1 at 2.48 and 2 at 2.51 Å), 1 Cu at 2.94 Å and 6 Ca (1 at 3.01, 2 at 3.05 and 3 at 3.17 Å)", "Cu2": "3 Ge (2 at 2.51 and 1 at 2.56 Å), 1 Cu at 2.94 Å and 6 Ca at 3.01 to 3.18 Å", "Cu3": "4 Ge (2 at 2.52, 1 at 2.62 and 1 at 2.81 Å) and 6 Ca at 2.95 to 3.22 Å", "Ge1": "4 Cu (1 at 2.48, 2 at 2.52 and 1 at 2.81 Å) and 6 Ca at 3.00 to 3.14 Å", "Ge2 and Ge3": "3 Cu at 2.51 to 2.62 Å, 1 Ge at 2.73 Å and 6 Ca at 2.99 to 3.21 Å"}, "lowest_mixture_of_other_formulas": [{"formula": "Ca3CuGe3", "space_group": "C2/m", "share_of_atoms": 0.778, "formation_energy_eV_per_atom": -0.66, "structure_is_from": "Alexandria"}, {"formula": "Cu", "share_of_atoms": 0.222}], "energy_above_that_mixture_meV_per_atom": -3}, "measured": ["Measured at an unlisted temperature, in space group Pna2_1: a = 21.360 Å, b = 7.540 Å and c = 4.350 Å (Zeitschrift für Naturforschung B 32, 985, 1977; COD 7221207). The relaxed volume is 2.4% smaller. The relaxed crystal is more symmetric than the measured one: its cell's shape differs by strains of up to 0.7%, and its atoms are displaced by up to 0.06 Å.", "Measured on CaCuGe (Pna21): volume 19.46 Å³/atom (diffraction)."], "notes_on_the_results": {"notes": ["DFT reaches this structure both by itself and after a learned potential has taken the relaxation's first steps. No distortion of lower symmetry was looked for, except any that an order of spins or orbitals brings, so the crystal may be unstable against one.", "The crystal's relaxation began in space group Pna2_1 with 36 atoms in the primitive cell, and ended within 0.03 Å of the higher symmetry of space group Pnma.", "Another structure of this formula, one built by analogy with a form of CaCuSn, in space group Imm2, lies 3 meV per atom above the crystal, which counts as a tie, and has nearly the same volume.", "The relaxed crystal is itself among the listed phases, one from the Materials Project, and the Materials Project or the COD lists a sample in its space group.", "No lower state came from starting with parallel or opposed spins."]}, "run_times": {"relaxation_and_ground_state": ["The learned potential PET-MAD, first guess at the structure, which DFT may not use (36 atoms): 12 s on 4 vCPUs (AMD EPYC).", "r²SCAN single point, 14 runs: from 21 s (36 atoms, 56 k-points, light settings) to 99 s (72 atoms, 28 k-points, spin-polarised, light settings) on 16 vCPUs (AMD EPYC), summing to 10 min.", "r²SCAN relaxation, 2 runs (36 atoms): 30 s (20 k-points, 5 steps) and 84 s (56 k-points, 7 steps) on 16 vCPUs (AMD EPYC).", "r²SCAN single point with band energies (36 atoms, 80 k-points, bands at 94 k-points): 1.7 min on 16 vCPUs (AMD EPYC).", "Together these used 3.8 vCPU-hours."]}}